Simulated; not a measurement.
{"formula": "LaTi4Se8", "space_group": "R-3m", "property": "orbital make-up of the electronic states", "method": {"name": "r²SCAN, with Löwdin's projections of the states", "program": "our DFT code", "known_error": "In our tests on 61 crystals, our DFT code and VASP agreed within 0.05 eV on a centre and 1 point on a share nine times in ten, but another choice of orbitals often changes a share by 10 to 60% of itself, and typically moves a centre by 0.1 eV, or by 0.3 for an early metal's d and 0.7 for a metal's p."}, "notes": ["Our DFT code projects the states on free atoms' orbitals, made orthogonal by Löwdin's method, and our own script averages over energy, so counts and shares are approximate.", "A shell's centre is the mean energy of the middle 80% of its filled states, over all its element's atoms, and its marks are the means around their 10% and 90% points. Its count includes its share of the bonds, so a formally empty shell has one too.", "Energies are from the Fermi level, and states are counted down to −12 eV, or −17 for La 5d, Ti 3d and Se 4p. A shell may have gaps between its marks, so its centre is a mean and needn't be a level. Weight in a distant band can pull a mark far out, and the centre too.", "Densities of states are of both spins, and are converged to about 5%, except beside narrow peaks and in dips. Those at the Fermi level are averaged over about 0.1 eV, so beside a steep edge they take in its tail.", "The rest of the states lies in shells that aren't named, such as most elements' outer s, or in no orbital, as between the atoms. Most metals' empty p shells aren't projected on, so their neighbours' counts and shares take in part of that weight.", "The d shell of La is wide enough to take in part of the neighbours' states, so its weight in the filled states and at the Fermi level can be too high.", "The f shell of La is empty in the free atom, so its count is mixed in from other states, and its weight in the filled states and at the Fermi level depends much on the projection.", "These states are calculated without spin–orbit coupling, which would split Se 4p.", "The remaining notes are on the crystal's structure and ground state.", "Without a U, r²SCAN can turn an insulating sulfide or selenide with moments into a metal, as r²SCAN did GaV₄S₈ in our tests, though most such metals had no gap in HSE06 either.", "r²SCAN can give a metal moments that are too large, or that the real one lacks, and can choose the wrong order."], "caution": "The crystal's structure or ground state is in some doubt; see the notes after the results.", "values": {"filled_shells": {"La 5d": {"electrons_per_atom": 1.8, "centre_eV": null, "lower_mark_eV": null, "upper_mark_eV": -1.8}, "La 4f": {"electrons_per_atom": 0.2, "centre_eV": -2.52, "lower_mark_eV": -4.3, "upper_mark_eV": -0.6}, "Ti 3d": {"electrons_per_atom": 2.7, "centre_eV": -2.82, "lower_mark_eV": null, "upper_mark_eV": -0.2}, "Se 4p": {"electrons_per_atom": 4.6, "centre_eV": -3.5, "lower_mark_eV": -5.1, "upper_mark_eV": -1.9}}, "states_at_the_fermi_level_per_eV_per_atom": 0.53, "mean_states_per_eV_per_atom_in_ranges_from_the_fermi_level": {"−1.5 to 0 eV": 0.22, "−0.3 to 0 eV": 0.43, "0 to 0.3 eV": 0.41, "0 to 1.5 eV": 0.86}, "shares_at_the_fermi_level_percent": {"Ti 3d": 84, "Se 4p": 10, "La 5d": 2, "La 4f": 1, "the rest": 3}, "states_at_the_fermi_level_per_eV_per_atom_of_its_element": {"La 5d": 0.14, "La 4f": 0.065, "Ti 3d": 1.45, "Se 4p": 0.089}}, "structure": {"cell": {"a": 7.309, "c": 21.145}, "sites": [["La", "3a", 0, 0, 0], ["Ti", "3b", 0, 0, 0.5], ["Ti", "9d", 0.5, 0, 0.5], ["Se", "6c", 0, 0, 0.2365], ["Se", "18h", 0.1629, 0.8371, 0.5717]], "relaxed_in": "r²SCAN", "starting_structure": "a calculated one from the Alexandria database"}, "ground_state": {"method": "r²SCAN", "program": "our DFT code", "energy_above_hull_meV_per_atom": 29, "magnetic_order": "antiferromagnetic", "kind_of_order_is_decided_in_this_method": false}, "notes_on_the_results": {"notes": ["Part of La 5d lies far down, among the s bands, which pull its lower mark down to −13.3 eV, and can pull its centre too, which comes out at −4.82 eV, so neither is given as a value.", "Part of Ti 3d lies far down, among the s bands, which pull its lower mark down to −6.7 eV, so that isn't given as a value.", "Within 1.5 eV of the Fermi level the density of states, per eV and atom and averaged over about 0.1 eV, is highest (1.37) at the upper end of that range. Within 1.5 eV of the Fermi level it is lowest (0.095) at −0.90 eV.", "The remaining notes are on the crystal's structure and ground state.", "The magnetic order is undecided, since the lowest states are too close to rank with confidence."]}, "run_times": {"this_property": ["Our DFT code, r²SCAN single point with density of states (26 atoms, 6×6×6 k-mesh, 11×11×11 k-mesh for the density of states, spin-polarised): 4.0 min on 16 vCPUs (AMD EPYC)."]}}